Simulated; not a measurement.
{"formula": "Na2Sr7Al6F34", "space_group": "C2/m", "property": "refractive index and optical absorption", "method": {"name": "r²SCAN by independent particles, moved to HSE06's gap, without excitons, local fields, phonons or spin–orbit coupling", "program": "dft", "known_error": "In our tests on 54 crystals with direct gaps over 1.2 eV, it missed the refractive index measured below the gap by 3% on average, while Abbe numbers were about a quarter too high, and absorption near the edge was often only half the measured."}, "notes": ["The onsets rest on HSE06's gap, which is too narrow in such halides, and leave out excitons, which lower a real edge and so take back part of that error. In our tests on five, that gap lay from 1.5 eV under the measured edge of absorption to 0.3 above it.", "The remaining notes are on the crystal's structure and ground state.", "The gap of a halide in r²SCAN is typically 25 to 35% too narrow, by our tests."], "structure": {"cell": {"a": 16.051, "b": 10.803, "c": 7.238, "beta": 101.16}, "sites": [["Na", "2a", 0, 0, 0], ["Na", "2c", 0, 0, 0.5], ["Sr", "2b", 0, 0.5, 0], ["Sr", "4i", 0.2387, 0, 0.8744], ["Sr", "8j", 0.1452, 0.1993, 0.302], ["Al", "4i", 0.3304, 0, 0.4552], ["Al", "8j", 0.1102, 0.2572, 0.7994], ["F", "4i", 0.0767, 0, 0.2807], ["F", "4i", 0.254, 0, 0.2346], ["F", "4i", 0.3966, 0, 0.6847], ["F", "8j", 0, 0.2804, 0.797], ["F", "8j", 0.0944, 0.1486, 0.6092], ["F", "8j", 0.1062, 0.3826, 0.6278], ["F", "8j", 0.1157, 0.1297, 0.9647], ["F", "8j", 0.1311, 0.3678, 0.9954], ["F", "8j", 0.2221, 0.2404, 0.8122], ["F", "8j", 0.2326, 0.383, 0.4583]], "relaxed_in": "r²SCAN", "starting_structure": "a measured one from the Crystallography Open Database"}, "values": {"refractive_index_at_long_wavelengths": 1.43, "electronic_permittivity": 2.04, "refractive_index_at_589_nm": 1.43, "birefringence_at_long_wavelengths": 0.007, "birefringence_at_589_nm": 0.008, "abbe_number": 120, "onset_of_direct_absorption_at_1_per_μm_eV": 9.76, "onset_above_band_gap_eV": 0.23, "onset_of_direct_absorption_at_10_per_μm_eV": 10.66, "direct_absorption_at_589_nm_per_μm": 0, "efficiency_of_an_ideal_solar_cell_0.5_μm_thick_by_direct_absorption_percent": 0.0}, "ground_state": {"method": "r²SCAN", "program": "dft", "energy_above_hull_meV_per_atom": 0, "magnetic_order": "none"}, "notes_on_the_results": {"notes": ["Every transition is moved up by 1.37 eV, which makes the least direct gap 9.53 eV, as in HSE06. That is also its band gap.", "The transition across r²SCAN's least direct gap, at Γ, is weak: its Kane energy 2|p|²/m is 0.72 eV, as a mean over polarisations. The first transition at that point whose mean Kane energy is 1 eV or more lies 0.34 eV higher.", "Some polarisation reaches 1 per μm at 9.58 eV, and at 9.88 eV all of them do, a spread of 0.30 eV. The first polarisation lies nearly perpendicular to the ab plane and the last along b, 90° apart.", "Up to 17 eV, the mean ε₂, smoothed by 0.1 eV, has a peak of 2.1 at 13.3 eV."]}, "run_times": {"this_property": ["HSE06 single point with band energies (49 atoms, 9 k-points, bands at 5 k-points): 43 s on 16 vCPUs (AMD EPYC).", "r²SCAN single point with independent-particle optics (49 atoms, 30 k-points, 15-point k-mesh for the optics, 371 bands, k·p interpolation between the k-points): 99 s on 16 vCPUs (AMD EPYC).", "r²SCAN single point with independent-particle optics (49 atoms, 30 k-points, 1 k-point for the optics, 146 empty bands): 35 s on 16 vCPUs (AMD EPYC).", "Together these used 47 vCPU-minutes."]}}